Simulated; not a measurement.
{"formula": "PtS", "space_group": "P4_2/mmc", "property": "the band gap in LAK, TASK, mTASK or HLE17, semilocal stand-ins for a hybrid", "method": {"name": "a meta-GGA made for gaps, starting from the crystal as relaxed in r²SCAN", "program": "VASP 6.6.1", "settings": {"functional": "HLE17"}, "run_in": "HLE17", "in_general": "Each meta-GGA is self-consistent on the ground state's structure and magnetic order, without spin–orbit coupling. In our tests against measured gaps, mean errors for s–p semiconductors and wide-gap insulators were: TASK +0.1 and −0.5 eV, mTASK +0.4 and +0.5, LAK −0.2 and −2.4, HLE17 −0.3 and −1.7, and r²SCAN −0.6 and −2.5. All were low for oxides with empty d shells, and TASK averaged −0.7 in oxides and fluorides. VASP gives the levels, and our own scripts find the band edges. Any check in GPAW calls Libxc through a wrapper of our own for LAK and HLE17, and makes some of its PAW files afresh.", "caveats": ["HLE17's authors scaled its exchange and correlation empirically, partly to match semiconductors' measured band gaps, and this crystal may have been among those used."]}, "values": {"band_gap_in_HLE17_in_eV": 0.4, "excess_of_the_least_direct_gap_over_the_band_gap_in_HLE17_in_eV": 0}, "structure": {"cell": {"a": 3.495, "c": 6.112}, "sites": [["Pt", "2c", 0, 0.5, 0], ["S", "2e", 0, 0, 0.25]], "relaxed_in": "r²SCAN", "starting_structure": "a measured one from the Crystallography Open Database"}, "notes_on_the_results": {"notes": ["Band gap in HLE17, by VASP, on the structure that r²SCAN gave: 0.40 eV, direct, at M.", "Band gap in r²SCAN itself, by our DFT code in the ground state: 0.79 eV, direct, at M."]}, "run_times": {"this_calculation": ["VASP, HLE17 ground state and band-edge search (4 atoms, 294 k-points): 75 s on 16 vCPUs (AMD EPYC)."]}}